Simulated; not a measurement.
{"formula": "ScMg2Zn3", "space_group": "P4/mmm", "property": "relaxed structure and formation energy", "method": {"name": "r²SCAN", "program": "dft", "known_error": "On alloys and other crystals with few anions or none in our tests, it missed measured formation enthalpies by 0.05 eV per atom and volumes by 1.5% on average. Its competing phases and elements may have used any of our builds. Put on one zero, their energies agreed within 0.13 meV per atom in nine of ten, but about one magnetic run in fifty ended in another state."}, "notes": ["A learned potential took the relaxation's first steps, and DFT finished it. No distortion of lower symmetry was looked for, except any that an order of spins or orbitals brings, so the crystal may be unstable against one.", "The hull is built from a list of measured and predicted phases of these elements, in the same method. Most of those were relaxed by a learned potential and then loosely by DFT, which in a few left the potential's cell as it was.", "In our tests the cohesive energies of 22 transition metals missed by 0.4 eV per atom on average, and a compound carries its elements' errors in proportion.", "The states at the Fermi level are averaged over about 0.1 eV.", "A label such as Zn1 counts that element's sites, in the structure's order.", "The formation energy is relative to hcp Sc (ferromagnetic in r²SCAN, unlike the real metal; the moments lower that metal by about 40 meV per Sc atom), hcp Mg and hcp Zn.", "Our list of phases has no other structure of this formula, so none was compared."], "caution": "Some of these results are doubtful; see the notes after them.", "structure": {"cell": {"a": 3.22, "c": 10.209}, "sites": [["Sc", "1a", 0, 0, 0], ["Mg", "2g", 0, 0, 0.3357], ["Zn", "1d", 0.5, 0.5, 0.5], ["Zn", "2h", 0.5, 0.5, 0.1731]], "relaxed_in": "r²SCAN", "before_relaxation": {"source": "a calculated one from the Alexandria database", "space_group": "P4/mmm", "cell": {"a": 3.301, "c": 10}, "sites": [["Sc", "1a", 0, 0, 0], ["Mg", "2g", 0, 0, 0.337], ["Zn", "1d", 0.5, 0.5, 0.5], ["Zn", "2h", 0.5, 0.5, 0.1745]]}}, "values": {"formation_energy_eV_per_atom": -0.197, "energy_above_hull_meV_per_atom": 64, "cohesive_energy_eV_per_atom": 2.17, "band_gap_eV": 0.0, "states_at_fermi_level_per_eV_per_atom": 0.41, "unenhanced_sommerfeld_coefficient_mJ_per_K2_per_mol_of_atoms": 0.97, "density_g_per_cm3": 4.55, "volume_Å3_per_atom": 17.64, "magnetic_order": "ferromagnetic", "kind_of_order_is_decided_in_this_method": false, "net_moment_μB_per_formula_unit": 0.37, "dimensions_of_bonding": 3, "is_polar": false, "nearest_neighbours_Å": {"Mg–Zn": 2.82, "Sc–Zn": 2.88}, "neighbours": {"Sc": "8 Zn at 2.88 Å and 4 Sc at 3.22 Å", "Mg": "8 Zn (4 at 2.82 and 4 at 2.83 Å) and 4 Mg at 3.22 Å", "Zn1": "8 Mg at 2.83 Å and 4 Zn at 3.22 Å", "Zn2": "4 Mg at 2.82 Å, 4 Sc at 2.88 Å and 4 Zn at 3.22 Å"}, "shortest_distances_of_other_pairs_Å": {"Sc–Mg": 3.43}, "lowest_mixture_of_other_formulas": [{"formula": "ScMgZn2", "space_group": "Fm-3m", "share_of_atoms": 0.667, "formation_energy_eV_per_atom": -0.33, "structure_is_from": "the Materials Project"}, {"formula": "MgZn2", "space_group": "P6_3/mmc", "share_of_atoms": 0.25, "formation_energy_eV_per_atom": -0.165, "structure_is_from": "the Materials Project"}, {"formula": "Mg", "share_of_atoms": 0.083}], "energy_above_that_mixture_meV_per_atom": 64}, "notes_on_the_results": {"notes": ["The magnetic order is undecided, since the lowest states are too close to rank with confidence. DFT often gives a metal weak moments that the real one lacks, so this one's may not be real."]}, "run_times": {"relaxation_and_ground_state": ["The learned potential PET-MAD, first guess at the structure, which DFT may not use (6 atoms): 13 s on 4 vCPUs (Intel Xeon).", "r²SCAN single point, 10 runs: from 10 s (6 atoms, 100 k-points, spin-polarised) to 36 s (6 atoms, 968 k-points, spin-polarised) on 4 vCPUs (Intel Xeon), summing to 3.4 min.", "r²SCAN single point, 2 runs (spin-polarised): 16 s (12 atoms, 484 k-points) and 24 s (24 atoms, 72 k-points, light settings) on 16 vCPUs (Intel Xeon).", "r²SCAN relaxation (6 atoms, 384 k-points, spin-polarised, 7 steps): 18 s on 16 vCPUs (Intel Xeon).", "r²SCAN single point with band energies (6 atoms, 968 k-points, bands at 207 k-points, spin-polarised): 12 s on 16 vCPUs (Intel Xeon).", "Together these used 33 vCPU-minutes."]}}